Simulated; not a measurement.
{"formula": "La2ZnPtO6", "space_group": "P2_1/c", "property": "point defect", "of": {"defect": "La on Pt's site"}, "method": {"name": "r²SCAN supercell at one k-point, searched from several starting structures in PBEsol, relaxed in VASP, given its energies by single points in our DFT code, corrected for its size, and set against HSE06's band edges", "program": "VASP 6.6.1 for the supercells' structures, with our DFT code for their energies, our DFT code for the band edges and the permittivity, and pydefect 0.10.1 for the correction", "known_error": "This sort of defect wasn't checked systematically, but donors' levels deeper than 0.1 eV were 0.4 eV from measured ones on average, and anion vacancies' 0.6 eV; formation energies were 0.5 eV off for Schottky and Frenkel pairs, nearly all in halides, and a like calculation of neutral oxygen vacancies was 0.8 eV off. All those tests but the oxygen vacancies' had VASP's energies for the supercells, and not our DFT code's. The cells weren't relaxed again in our DFT code, which would usually change the energies only slightly."}, "notes": ["Charges from +1 to −1 were calculated, in a supercell of 80 atoms whose images lie 11.2 Å apart. There, at one mean-value k-point, away from Γ, VASP relaxed ten defect structures with PBEsol, and then, with r²SCAN, the best at each charge that the defect held. A relaxation stops, often at its first step in the second functional, once it is predicted to gain under 4 meV more in the first or 8 meV in the second, and that gain is counted. One that runs out of steps may have up to 50 meV left. The size correction (after Kumagai and Oba) uses a static permittivity of 20 to 21 by axis.", "Where La has a partly filled d or f shell, its levels are less sure, since r²SCAN misplaces such a shell.", "O₂ is taken as no richer than at 1000 K and 1 bar, and all else is at 0 K.", "Only the nearest neighbours are listed, so longer bonds may be left out. In such a compound of Pt, HSE06's gap may be too wide as well as too narrow, and the levels' depths err with it. The edges' error also passes into the formation energies of charged states, and of those with a shallow or localised carrier.", "The remaining notes are on the crystal's structure and ground state.", "The gap of an oxide of Zn, Cd, In or tetravalent Sn in r²SCAN is often half the real one."], "caution": "Some of these results are doubtful; see the notes after them.", "structure": {"cell": {"a": 5.591, "b": 5.7, "c": 9.703, "beta": 125.19}, "sites": [["La", "4e", 0.2607, 0.0494, 0.7495], ["Zn", "2a", 0, 0, 0], ["Pt", "2d", 0.5, 0, 0.5], ["O", "4e", 0.1648, 0.0213, 0.2525], ["O", "4e", 0.2553, 0.7037, 0.0464], ["O", "4e", 0.3462, 0.2106, 0.0475]], "relaxed_in": "r²SCAN", "starting_structure": "a calculated one from the Open Quantum Materials Database"}, "values": {"host_band_gap_eV": 3.35, "stable_charges": [0, -1], "further_charges_may_be_stable": true, "transition_levels": [{"charges": "0/-1", "above_valence_band_eV": null, "below_conduction_band_eV": null}], "formation_energy_with_fermi_level_at_valence_band_top_eV": {"+1": null, "0": null, "-1": 4.22}, "formation_energy_with_fermi_level_in_mid_gap_eV": 2.55, "growth_for_these_energies": {"favours_the_defect": "most", "chemical_potentials_from_elements_at_0_K_eV": {"La": -7.56, "Pt": -0.7}, "in_equilibrium_with": ["O₂ gas at 1000 K and 1 bar", "solid ZnO from the Materials Project", "solid La₂O₃ from the Materials Project"]}, "opposite_growth": {"chemical_potentials_from_elements_at_0_K_eV": {"La": -7.84, "Pt": -0.12}, "in_equilibrium_with": ["O₂ gas at 1000 K and 1 bar", "solid ZnO from the Materials Project", "solid LaPt₂O₄ (structure by analogy)"], "adds_to_formation_energy_eV": 0.86}}, "ground_state": {"method": "r²SCAN", "program": "our DFT code", "energy_above_hull_meV_per_atom": 0, "magnetic_order": "none"}, "notes_on_the_results": {"notes": ["Aligned by the mean electrostatic potential, HSE06's valence-band top lies 0.87 eV below r²SCAN's, and its conduction-band bottom 0.42 eV above r²SCAN's, whose gap is 2.06 eV with the supercell's settings. These values leave out spin–orbit coupling, which narrows the ground state's gap by 0.10 eV. Unless it is said below, a deep level stays put while those edges move, so its depth changes by that edge's shift.", "The formation energies and levels are from single points in our DFT code with r²SCAN, at the same k-point, on the structures that VASP relaxed: the perfect cell's and the defect's at charges of +1 and −1. The elements' energies are our DFT code's too, as the chemical potentials are. The structures, the spins, the orbitals that decide which states count and the band masses are VASP's. So are r²SCAN's own gap and band edges above.", "The level (0/−1) isn't settled: at a charge of 0, not every starting structure settled in the search for a distortion that traps its hole. It isn't known whether the defect can turn positive.", "At a charge of −1, it has 6 O at 2.29 Å, where Pt had 6 O at 2.03 Å.", "At a charge of +1 it or the atoms near it can rearrange, but the best such structure that was found didn't come out stable: it has 6 O at 2.21 to 2.42 Å, where Pt had 6 O at 2.03 Å, and one O atom has moved 1.2 Å off its site, and two O have formed a bond of 1.53 Å.", "These further numbers aren't settled. With a calculated band mass of 2.1 free-electron masses, a hydrogen-like model would bind the hole at a charge of 0 by roughly 0.066 eV.", "These numbers aren't settled, and are only for information. With the Fermi level at the valence-band top, the formation energy came out at 4.16 eV or less at a charge of 0. A bound isn't a run's energy, but that of the next charge with a weakly bound carrier added.", "With two or more holes, this defect may have a lower structure than the search found, since two O atoms can then bond, and not every pair was tried. So the values that this is likeliest to change aren't given, and the others are for the structures that were found."]}, "run_times": {"this_property": ["Our DFT code, r²SCAN single point, 4 runs: from 14 s (20 atoms, 36 k-points) to 53 s (80 atoms, 1 k-point, charged cell) on 4 vCPUs, summing to 2.5 min.", "Our DFT code, HSE06 single point (20 atoms, 32 k-points): 90 s on 16 vCPUs (AMD EPYC).", "Our DFT code, r²SCAN single point with band energies (20 atoms, 72 k-points, bands at 4 k-points): 20 s on 4 vCPUs (AMD EPYC).", "Our DFT code, r²SCAN DFPT Γ-point phonons, permittivity and Born charges with their ground state (20 atoms, 75 k-points, further k-points of its own for the field's response): 84 s on 16 vCPUs (AMD EPYC).", "pydefect, finite-size charge corrections, 14 runs: 2 to 3 s each on 4 vCPUs, summing to 38 s.", "Its runs, timed or not, include those on the perfect crystal, and any on an element, but not those behind its hull of competing phases."]}}